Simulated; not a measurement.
{"material": "amorphous Sb₂₃Se₅₁S₂₆", "family": "selector and phase-change alloys", "design": {"base": "Se", "second": "Sb", "second_percent": 23, "third": "S", "third_percent": 26, "fourth": null, "fourth_percent": 0}, "nominal_atomic_percent": {"S": 26.0, "Sb": 23.0, "Se": 51.0}, "method": "One cell of this glass. A learned potential (a NEP) made a melt of about 100 atoms at 1400 K. The DFT code then cooled it on r²SCAN+rVV10's own forces, from 1200 to 300 K at 14 K/ps under 0.3 GPa, at Γ, with large-core PAW datasets, a cutoff of 300 eV, a smearing of 0.15 eV, steps of 7 fs and a loose convergence of the electrons. It then relaxed the atoms and the volume at 0 K, with its usual datasets. One cell's values scatter about the glass's. The load was chosen to bring six trial glasses near their measured densities when a learned potential cooled them. So fast a quench leaves more disorder than a real glass has, and the composition may really crystallise or unmix. The DFT code calculated the cells in r²SCAN+rVV10 at Γ, without spin. A cell counts as relaxed if no force is over 0.15 eV/Å. A learned potential proposes how the ions follow a strain or a field, and directions in which it slides are pinned. That can leave one cell's modulus a fifth too high. The moduli are Voigt's averages, an upper bound. Neighbours are counted within 0.4 Å of the sum of their covalent radii but not across four-membered rings, and their means are over the atoms. The mean bond length averages each kind of bond's median. The formation energy is from the elements' crystals, in the same build and at the same cutoff but on their own k-meshes, with no correction. The electrons' responses are plain r²SCAN's. ε∞ and the Born charges are by perturbation theory, on a shifted 2×2×2 mesh. The spectrum is the DFT code's, of independent electrons on a 2×2×2 mesh, with the empty bands raised by HSE06's shift. Tauc's line is fitted where α is 100,000 to 400,000 per cm. The index is at 1550 nm, from that spectrum alone. The index leaves out the defects' absorption, below the Tauc gap or under 0.25 eV in r²SCAN. From that cut up to the foot of the range of Tauc's fit, or to 0.2 eV above the cut if that is higher, ε₂ is capped by a curve of Tauc's form, (1 − cut/E)², which is scaled to meet the spectrum there, so that ε₂ falls to zero with no step. That shape is a choice. The cut, and the share of ε₂ that the cap keeps, are the whole glass's. A nearly gapless cell's index can be a fifth from the others'. In plain r²SCAN this cell's gap is 1.20 eV at Γ, but 1.10 eV on the spectrum's mesh, so a gap at Γ overstates its band gap.", "check_against_measurements": "None of these values has been checked against measurements.", "atoms_in_the_cell": {"S": 27, "Sb": 24, "Se": 53}, "density_g_per_cm3": 4.199, "youngs_modulus_gpa": null, "mean_coordination": 2.25, "mean_bond_length_angstrom": 2.458, "formation_energy_ev_per_atom": -0.058, "static_dielectric_constant": 11.108, "refractive_index": 2.668, "tauc_gap_ev": 1.671, "bulk_modulus_gpa": null, "shear_modulus_gpa": null, "electronic_dielectric_constant": 7.388, "hse06_gap_between_levels_at_gamma_ev": 1.72, "failures": [], "structure_relaxed_by_dft": {"cubic_cell_side_angstrom": 14.664, "positions_angstrom": {"S": [[7.033, 2.492, 5.587], [14.058, 9.681, 6.875], [9.18, 10.409, 4.95], [10.972, 14.53, 1.734], [3.855, 5.396, 4.982], [11.972, 14.471, 3.538], [7.815, 5.553, 11.514], [3.94, 13.738, 3.89], [12.249, 13.009, 12.399], [0.134, 9.755, 1.099], [11.24, 2.002, 6.694], [13.45, 6.942, 11.758], [1.824, 8.355, 12.966], [3.346, 10.303, 10.273], [0.093, 10.905, 10.92], [9.264, 13.924, 5.602], [11.145, 4.204, 11.299], [8.848, 5.105, 2.535], [14.36, 2.511, 8.43], [10.555, 12.99, 11.238], [2.796, 7.575, 2.508], [6.879, 9.236, 2.95], [3.835, 12.962, 0.562], [10.142, 7.942, 2.884], [4.242, 1.426, 8.906], [1.521, 11.893, 5.449], [5.512, 10.787, 13.079]], "Sb": [[2.9, 0.792, 2.436], [8.84, 9.542, 1.5], [11.793, 7.111, 1.305], [13.603, 2.131, 6.109], [5.333, 5.351, 6.916], [10.51, 1.699, 4.378], [2.824, 14.575, 7.449], [2.561, 12.14, 2.594], [7.874, 4.648, 13.819], [6.972, 13.288, 4.884], [13.695, 13.496, 8.627], [3.038, 10.702, 7.042], [12.032, 8.446, 6.117], [1.389, 8.804, 10.543], [3.11, 1.283, 12.683], [13.05, 10.657, 12.631], [5.203, 9.109, 11.332], [2.667, 12.472, 13.033], [2.596, 7.623, 4.985], [12.309, 2.357, 12.548], [14.481, 5.52, 13.602], [4.212, 9.844, 0.292], [7.123, 1.785, 11.13], [5.01, 6.494, 2.299]], "Se": [[8.829, 2.332, 12.995], [13.476, 2.022, 1.086], [14.033, 14.239, 6.193], [12.786, 5.374, 10.31], [2.851, 2.414, 10.28], [9.213, 13.18, 1.77], [6.27, 4.24, 10.648], [8.066, 9.886, 6.781], [11.972, 3.827, 3.58], [5.352, 7.554, 14.585], [1.256, 4.037, 3.231], [4.664, 12.665, 7.529], [0.737, 14.002, 2.462], [1.659, 5.081, 8.944], [4.387, 7.539, 8.035], [9.605, 13.014, 7.6], [6.834, 10.422, 9.777], [7.996, 3.087, 2.18], [8.834, 1.496, 9.243], [12.877, 9.37, 2.128], [4.484, 13.953, 11.874], [8.987, 11.877, 12.381], [13.946, 5.674, 6.135], [8.762, 9.982, 11.031], [11.638, 8.782, 8.875], [5.91, 0.696, 6.14], [10.615, 7.832, 13.735], [11.247, 10.882, 5.564], [10.881, 6.68, 9.307], [13.953, 7.154, 4.275], [0.266, 6.804, 8.022], [8.575, 7.602, 7.054], [8.011, 13.926, 9.002], [7.249, 6.443, 5.506], [10.034, 4.886, 4.42], [11.883, 3.52, 0.204], [7.374, 14.425, 2.559], [0.925, 3.157, 1.083], [1.003, 14.48, 13.036], [13.001, 1.202, 9.558], [0.428, 10.041, 4.906], [4.401, 4.126, 1.176], [4.489, 9.44, 5.289], [0.042, 3.384, 12.182], [8.255, 7.862, 14.293], [3.464, 6.326, 9.859], [14.411, 11.642, 14.655], [5.829, 10.973, 2.033], [5.278, 4.138, 13.639], [1.523, 13.424, 9.331], [2.212, 2.253, 4.5], [2.29, 6.198, 13.093], [6.116, 3.113, 3.6]]}}, "notes_on_the_results": {"why_null": "Values of youngs_modulus_gpa, bulk_modulus_gpa and shear_modulus_gpa that aren't known to be sound are left out."}, "run_times": ["melt and quench on a learned NEP in LAMMPS, and an anneal on PET-MAD-S 1.6, of which only 4 hot melts are used here, 6 runs (96 to 104 atoms): 662 to 1,308 s each on 4 vCPUs (AMD EPYC, Intel Xeon).", "r²SCAN+rVV10 dynamics in the DFT code, for one of a quench's four stages, 16 runs (96 to 104 atoms): 254 to 368 s each on one H100.", "r²SCAN+rVV10 relaxation, 4 runs (96 to 104 atoms): 359 to 459 s each on 8 vCPUs (Intel Xeon).", "r²SCAN optical spectrum and HSE06 levels in the DFT code, 4 runs (96 to 104 atoms): 149 to 253 s each on 16 vCPUs (Intel Xeon).", "r²SCAN+rVV10 elastic constants in the DFT code, with the ions' moves proposed by the learned potential PET-MAD-S 1.6, 4 runs (96 to 104 atoms): 339 to 573 s each on 16 vCPUs (AMD EPYC, Intel Xeon).", "r²SCAN response to a field in the DFT code, 4 runs (96 to 104 atoms): 17 to 27 s each on one H100.", "r²SCAN+rVV10 force constants in the DFT code, along moves proposed by the learned potential PET-MAD-S 1.6, 4 runs (96 to 104 atoms): 136 to 575 s each on 16 vCPUs (AMD EPYC, Intel Xeon)."]}